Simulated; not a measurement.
{"material": "rutile TiO₂ with 1 Al for Ti and 1 Ta for Ti in 8 formula units, in the lowest arrangement found, stress-free", "wanted": "its permittivity, soft modes and gap, as a capacitor's dielectric", "series": ["rutile TiO₂ with 1 Al for Ti in 8 formula units, made neutral, in the lowest arrangement found, stress-free: what makes it neutral changes", "rutile TiO₂ with 1 Al for Ti and 1 M for Ti in 8 formula units, in the lowest arrangement found, stress-free: M changes", "rutile TiO₂ with n times 1 Al for Ti and 1 Ta for Ti, in the lowest arrangement found, stress-free: the share changes", "rutile TiO₂ with 1 M for Ti and 1 Ta for Ti in 8 formula units, in the lowest arrangement found, stress-free: M changes"], "method": "Plane-wave PAW DFT in VASP 6.6.1 (a patched build, r10), at 0 K and without spin, in a neutral periodic cell, Ti₆AlTaO₁₆. It has a cutoff of 600 eV, mostly the GW potentials, a correction for Pulay stress, and 16 k-points, moved a quarter of a step off Γ. The learned potential PET-MAD relaxed all 4 distinct arrangements of the added and missing atoms. It then searched for distortions from 37 shaken starts, and PBEsol relaxed its lowest 3 minima and went on from the lowest. As the cell repeats, its added Al and Ta atoms form endless rows of sites under 4.7 Å apart. Each functional relaxed the atoms and the lattice itself, and went on downhill wherever a vibration at Γ was unstable, alone or with a strain, whose stiffness was taken from the learned potential. So only distortions with this cell's period were tried. Force constants are by central differences: along all 69 directions in PBEsol, and along the soft and polar ones (11 in r²SCAN+rVV10 and 13 in the LDA) in the others, with PBEsol's between the rest. Optical permittivities and Born charges are by perturbation theory, which VASP doesn't have for meta-GGAs. So each permittivity that is labelled r²SCAN+rVV10 has that functional's structure and forces, but PBEsol's optical part and Born charges on that structure. For fields of 1 MV/cm, the atoms are relaxed at fixed strain under the field's forces on their zero-field Born charges, with the symmetry that the field leaves. Gaps are on a finer mesh through Γ. A hybrid's is for the r²SCAN+rVV10 structure, as PBEsol's gap there plus the hybrid's change from it on a coarse mesh. The dielectric-dependent hybrid is PBE0 with its share of exact exchange set to 1 over PBEsol's mean optical permittivity there.", "definitions": "Permittivities are relative and at fixed strain, for one domain with classical ions at 0 K, and have no part from moving walls, hopping defects or carriers. a, b and c are the conventional axes of the ideal rutile structure, as this cell deforms them. Where it shears them, values along a, b and c are along the three perpendicular directions that lie nearest to them. A mean is a third of the trace. A numerical range is for every force constant being 0.1 eV/Å² stiffer or softer, and a permittivity is given as over a value where a direction that carries a dipole is too flat to resolve. The permittivity between two fields is the change in electric displacement over the change in field, each applied to the relaxed cell. An axis's soft mode is the lowest transverse vibration that gives at least a tenth of the ions' permittivity along it, or else the one that gives most. Where several give about a tenth, a slight change in the forces can change which that is. A negative frequency is an imaginary one. A polar distortion is one that allows a polarisation which the ions on their ideal sites wouldn't, and may be only a dopant's off-centring. Shifts are from the nearest ideal sites, less the anions' mean shift. Their polarisation has no part from the electrons, and includes that of the atoms that move around a dopant or vacancy, which isn't ferroelectricity. Space groups hold within 0.012 Å, and coordinations are Hoppe's effective ones. A cell's framework is the bonds of the cations on Ti's sites, up to 1.3 times each one's mean length. The cell counts as its phase while it keeps most of the ideal framework's bonds, gains few others, and keeps roughly its shape, so it may be tilted, distorted, or rebuilt around a dopant.", "known_errors": ["Against measurements, where the first method is judged by marks that were set beforehand. In these checks alone, a cell with any polar distortion counts as having a 1/ε of 0, since none of the measured crystals is ferroelectric.", "1/ε of rutile, anatase, SnO₂ and GeO₂ at room temperature, in r²SCAN+rVV10, PBEsol and the LDA: 7 values are off by a mean 27%, 31% and 21%, or with signs −23%, −31% and −19% (mark 20%). That misses.", "1/ε of rutile, titanates and BaZrO₃ under 50 K, in r²SCAN+rVV10, PBEsol and the LDA: 6 values are off by a mean 32%, 49% and 31%, or with signs −27%, −49% and −2.7% (mark 20%). That misses.", "1/ε between undoped oxides or their axes, in r²SCAN+rVV10, PBEsol and the LDA: 20 changes are off by 23%, 24% and 26% of their mean size (mark 50%); the sign is right in 20, 20 and 20 of 20 (mark 80%). That passes. Scored again afterwards, with each polar cell's own permittivity: 20 changes are off by 24%, 26% and 26% of their mean size; the sign is right in 20, 19 and 20 of 20.", "1/ε with doping or alloying, in rutile, perovskites and MgO, where Al in rutile has only a sign, in r²SCAN+rVV10, PBEsol and the LDA: 7 changes are off by 132%, 122% and 136% of their mean size (mark 50%); the sign is right in 8, 5 and 7 of 10 (mark 80%). That misses. Scored again afterwards, with each polar cell's own permittivity: 7 changes are off by 62%, 72% and 63% of their mean size; the sign is right in 8, 6 and 7 of 10.", "SrTiO₃'s permittivity between ±1 MV/cm at room temperature, from a fit that is probably extrapolated, and which of two directions in rutile a field lowers more, in r²SCAN+rVV10, PBEsol and the LDA: 1 value is off by 39%, 54% and 17%, or with signs 39%, 54% and 17% (mark 30%); the sign is right in 1, 1 and 1 of 1 (mark 100%). That misses.", "Undoped oxides' soft modes at room temperature, in r²SCAN+rVV10, PBEsol and the LDA: 11 values are off by a mean 17%, 27% and 15%, or with signs −14%, −27% and −9% (mark 15%). That misses.", "Undoped oxides' lattice constants at room temperature, in r²SCAN+rVV10, PBEsol and the LDA: 12 values are off by a mean 0.2%, 0.3% and 1.2%, or with signs −0.2%, −0.3% and −1.2% (mark 0.5%). That passes.", "Undoped oxides' optical permittivity, which for the first method is PBEsol's on its structure, in r²SCAN+rVV10, PBEsol and the LDA: 7 values are off by a mean 15%, 16% and 15%, or with signs 15%, 16% and 15% (mark 10%). That misses.", "Undoped oxides' gaps, mostly optical ones, in HSE06, the dielectric-dependent hybrid, r²SCAN+rVV10, PBEsol and the LDA: 18 values are off by a mean 8%, 6%, 29%, 42% and 40%, or with signs −2.6%, 3.0%, −29%, −42% and −40% (mark 10%); 11 changes are off by 38%, 20%, 38%, 48% and 43% of their mean size (mark 50%); the sign is right in 10, 11, 10, 9 and 10 of 11 (mark 80%). That passes.", "Undoped rutile TiO₂ is much too soft here. Its permittivity in r²SCAN+rVV10 is about 270 along a and 440 along c, against a measured 90 and 167 at room temperature, and 115 and 251 at 4 K (Samara and Peercy). So it probably turns polar too readily with strain or dopants. In PBEsol even the stress-free crystal distorts, by its vibration at (½, ½, ¼), which the real one doesn't.", "A ferroelectric cell's permittivity is that of one frozen domain. So a dopant or strain that makes it more polar can lower it here, and yet raise it at room temperature, by bringing the Curie point nearer. No such permittivity has a check against measurements.", "A finer k-mesh moved a soft mode's force constant by up to 0.1 eV/Å² in rutile, anatase and SrTiO₃, which is about 3% of a permittivity of 100, and 30% of one of 1,000. Equivalent axes can differ by as much. Four cases were repeated whole on finer meshes, which moved their gaps by under 1%.", "In the first 63 repeats in Quantum ESPRESSO, with other potentials, PBEsol's 1/ε differed by a median 3%. Soft crystals differed more: KTaO₃'s permittivity was about 330 here and 2,500 there, and BaO's 109 and 75.", "A doped cell is one arrangement, and not an average over them. So the arrangement, and the cell's shape, can decide the sign of a change, and of a trend with the share.", "The learned potential slightly favours polar forms. Of the first 135 cells that were searched again from another seed, two ended lower, by 1 and 4 meV per formula unit. "], "doubts": ["Some of these results are doubtful; see the notes after them."], "static_permittivity_along_a_b_c": {"r²SCAN+rVV10": [114, 114, 91.4], "PBEsol": [125, 125, 108], "LDA": [112, 112, 92.8]}, "mean_static_permittivity": {"r²SCAN+rVV10": 107, "PBEsol": 120, "LDA": 106}, "principal_static_permittivities": {"r²SCAN+rVV10": [85.3, 89.0, 146], "PBEsol": [101, 105, 153], "LDA": [81.5, 92.2, 143]}, "optical_permittivity_along_a_b_c": {"PBEsol on the r²SCAN+rVV10 structure": [6.5, 6.5, 7.51], "PBEsol": [6.4, 6.4, 7.46], "LDA": [6.57, 6.57, 7.57]}, "along b (the most polarisable axis in PBEsol)": {"static_permittivity's_numerical_range": {"r²SCAN+rVV10": [109, 121], "PBEsol": [117, 136], "LDA": [107, 117]}, "permittivity_between_fields_of_±1_MV_per_cm": {"r²SCAN+rVV10": 115, "PBEsol": 123, "LDA": 147}, "polarisation_gained_in_each_field_uC_per_cm2": {"r²SCAN+rVV10": [10.15, 10.12], "PBEsol": [10.95, 10.69], "LDA": [9.57, 16.35]}, "energy_stored_in_each_field_J_per_cm3": {"r²SCAN+rVV10": [5.09, 5.05], "PBEsol": [5.49, 5.22], "LDA": [4.72, 4.84]}}, "soft_mode_along_a_b_c_per_cm": {"r²SCAN+rVV10": [116, 116, 116], "PBEsol": [52, 52, 111], "LDA": [115, 115, 115]}, "its_share_of_the_ions'_permittivity": {"r²SCAN+rVV10": [0.21, 0.21, 0.12], "PBEsol": [0.1, 0.1, 0.17], "LDA": [0.31, 0.31, 0.1]}, "the_cell's_lowest_and_highest_optical_vibration_per_cm": {"PBEsol": [52, 837]}, "gap_eV": {"r²SCAN+rVV10": 2.35, "PBEsol": 1.99, "LDA": 1.94, "HSE06": 3.56, "dielectric-dependent hybrid": 3.33}, "dielectric-dependent_hybrid's_share_of_exact_exchange": 0.146, "space_group": {"r²SCAN+rVV10": "Cm, with a polar distortion", "PBEsol": "Cm, with a polar distortion", "LDA": "Cm, with a polar distortion"}, "a_b_c_A": {"r²SCAN+rVV10": [4.58, 4.58, 2.957], "PBEsol": [4.592, 4.592, 2.949], "LDA": [4.551, 4.551, 2.929]}, "angles_deg": {"r²SCAN+rVV10": [90.0, 90.0, 90.3], "PBEsol": [90.0, 90.0, 90.2], "LDA": [90.0, 90.0, 90.3]}, "volume_per_formula_unit_A3": {"r²SCAN+rVV10": 31.02, "PBEsol": 31.1, "LDA": 30.33}, "mean_polar_shift_of_Ti_along_a_b_c_A": {"r²SCAN+rVV10": [0.02, 0.02, -0.033], "PBEsol": [0.024, 0.024, -0.036], "LDA": [0.017, 0.017, -0.033]}, "polarisation_of_the_ions'_shifts_by_formal_charges_uC_per_cm2": {"r²SCAN+rVV10": 6.6, "PBEsol": 7.4, "LDA": 6.7}, "what_explains_them_in_r²SCAN+rVV10": {"by_element": {"Ti": {"mean_bond_A": 1.95, "shortest_bond_A": 1.829, "coordination": 5.8, "largest_shift_A": 0.16, "mean_PBEsol_born_charge_along_a_b_c_e": [5.95, 5.95, 6.94]}, "Al": {"mean_bond_A": 1.919, "shortest_bond_A": 1.889, "coordination": 6.0, "largest_shift_A": 0.01, "mean_PBEsol_born_charge_along_a_b_c_e": [3.6, 3.6, 4.21]}, "Ta": {"mean_bond_A": 1.975, "shortest_bond_A": 1.954, "coordination": 6.0, "largest_shift_A": 0.04, "mean_PBEsol_born_charge_along_a_b_c_e": [7.09, 7.09, 8.6]}, "O": {"largest_shift_A": 0.06, "mean_PBEsol_born_charge_along_a_b_c_e": [-2.9, -2.9, -3.4]}}, "framework's_bonds": {"ideal": 48, "lost": 0, "new": 0}, "valence_edge": {"over_the_mean_potential_at_the_oxygen_cores_eV": 122.76, "elements'_shares": {"O": 0.98}}, "conduction_edge": {"over_the_mean_potential_at_the_oxygen_cores_eV": 125.12, "elements'_shares": {"Ti": 0.87, "O": 0.07, "Ta": 0.06}}}, "changes": {"from": "rutile TiO₂, stress-free", "1000 over the mean static permittivity": {"r²SCAN+rVV10": 6.3, "PBEsol": 6.3, "LDA": 5.4, "methods_agree_on_the_sign": "yes"}, "the permittivity between fields of ±1 MV/cm along the most polarisable axis": {"r²SCAN+rVV10": -189.0, "PBEsol": -292.0, "LDA": -125.0, "methods_agree_on_the_sign": "yes"}, "the gap, in eV": {"r²SCAN+rVV10": 0.14, "PBEsol": 0.12, "LDA": 0.1, "HSE06": 0.16, "dielectric-dependent hybrid": 0.33, "methods_agree_on_the_sign": "yes"}}, "a_further_search": "A search three times as long as the first, from another seed, ended no more than 0.5 meV per formula unit lower in PBEsol.", "r²SCAN+rVV10_structure": {"cell_A": [[4.568, 4.568, -0.001], [4.593, -4.593, 0.0], [-4.58, 0.013, -5.913]], "fractional_positions": {"Ti": "0.3650 0.8755 0.7510; 0.9014 0.3832 0.7663; 0.2562 0.2477 0.4955; 0.6261 0.1276 0.2552; 0.0005 0.0087 0.0175; 0.5092 0.4942 0.9884", "Al": "0.1240 0.6253 0.2506", "Ta": "0.7438 0.7504 0.5007", "O": "0.3736 0.1784 0.7479; 0.3736 0.5695 0.7479; 0.0515 0.7461 0.4922; 0.4366 0.7455 0.4910; 0.1227 0.3224 0.2495; 0.1227 0.9271 0.2495; 0.1987 0.5041 0.0082; 0.8748 0.0732 0.7510; 0.8748 0.6778 0.7510; 0.5528 0.2489 0.4979; 0.9443 0.2501 0.5003; 0.6232 0.4247 0.2455; 0.3007 0.9982 0.9964; 0.6910 0.9974 0.9947; 0.6232 0.8208 0.2455; 0.8092 0.5032 0.0064"}}, "notes_on_the_results": {"doubts": ["In the LDA a field of 1 MV/cm seems to switch the cell to another polarisation or form, which may even lie slightly lower, so the permittivity between the fields includes that jump, and may not be reversible.", "In r²SCAN+rVV10, PBEsol and the LDA the cell is polar, so its permittivity may be a frozen ferroelectric's, and far from that at room temperature."]}, "run_times": ["a search with the learned potential PET-MAD, 5 runs (24 atoms): 74 to 184 s each on 16 vCPUs (AMD EPYC, Intel Xeon).", "PBEsol relaxation in VASP, 26 runs (24 atoms): 63 to 679 s each on 16 vCPUs (AMD EPYC, Intel Xeon).", "PBEsol forces on displaced atoms in VASP, 9 runs (24 atoms): 672 to 1,405 s each on 16 vCPUs (AMD EPYC, Intel Xeon).", "r²SCAN+rVV10 relaxation in VASP, 4 runs (24 atoms): 255 to 1,483 s each on 16 vCPUs (AMD EPYC, Intel Xeon).", "PBEsol permittivity and Born charges by perturbation theory in VASP, 3 runs (24 atoms): 780 to 1,003 s each on 16 vCPUs (AMD EPYC, Intel Xeon).", "r²SCAN+rVV10 forces on displaced atoms in VASP, 5 runs (24 atoms): 724 to 1,273 s each on 16 vCPUs (AMD EPYC, Intel Xeon).", "r²SCAN+rVV10 relaxation under constant forces in VASP, 4 runs (24 atoms): 654 to 1,509 s each on 16 vCPUs (AMD EPYC).", "r²SCAN+rVV10 levels on a fine mesh in VASP (24 atoms): 395 s on 16 vCPUs (AMD EPYC).", "PBEsol relaxation under constant forces in VASP, 2 runs (24 atoms): 584 to 588 s each on 16 vCPUs (AMD EPYC).", "PBEsol levels on a fine mesh in VASP, 5 runs (24 atoms): 208 to 736 s each on 16 vCPUs (AMD EPYC, Intel Xeon).", "LDA relaxation in VASP, 4 runs (24 atoms): 79 to 485 s each on 16 vCPUs (AMD EPYC, Intel Xeon).", "LDA forces on displaced atoms in VASP, 4 runs (24 atoms): 232 to 481 s each on 16 vCPUs (AMD EPYC, Intel Xeon).", "LDA permittivity and Born charges by perturbation theory in VASP (24 atoms): 761 s on 16 vCPUs (AMD EPYC).", "LDA relaxation under constant forces in VASP, 2 runs (24 atoms): 320 to 878 s each on 16 vCPUs (AMD EPYC).", "LDA levels on a fine mesh in VASP (24 atoms): 210 s on 16 vCPUs (AMD EPYC).", "HSE06 single point in VASP, 4 runs (24 atoms): 685 to 1,412 s each on 32 vCPUs (AMD EPYC, Intel Xeon).", "dielectric-dependent hybrid single point in VASP (24 atoms): 656 s on 32 vCPUs (Intel Xeon).", "a search with the learned potential PET-MAD, 2 runs (24 atoms): 82 to 88 s each on 32 vCPUs (AMD EPYC, Intel Xeon)."]}